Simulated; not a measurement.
{"formula": "Zr2TiIr2In3", "space_group": "Amm2", "property": "relaxed structure and formation energy", "method": {"name": "r²SCAN", "program": "dft", "known_error": "On alloys and other crystals with few anions or none in our tests, it missed measured formation enthalpies by 0.05 eV per atom and volumes by 1.5% on average. Its competing phases and elements may have used any of our builds. Put on one zero, their energies agreed within 0.13 meV per atom in nine of ten, but about one magnetic run in fifty ended in another state."}, "notes": ["A learned potential took the relaxation's first steps, and DFT finished it. No distortion of lower symmetry was looked for, except any that an order of spins or orbitals brings, so the crystal may be unstable against one.", "The values with spin–orbit coupling rest on a further run, with no atom moved. All the others leave it out.", "The hull is built from a list of measured and predicted phases of these elements, in the same method. Most of those were relaxed by a learned potential and then loosely by DFT, which in a few left the potential's cell as it was.", "In our tests the cohesive energies of 22 transition metals missed by 0.4 eV per atom on average, and a compound carries its elements' errors in proportion.", "The states at the Fermi level are averaged over about 0.1 eV.", "A label such as In1 counts that element's sites, in the structure's order.", "Our list of phases has no other structure of this formula, so none was compared."], "structure": {"cell": {"a": 3.2, "b": 12.978, "c": 7.454}, "sites": [["Zr", "4d", 0, 0.2107, 0], ["Ti", "2a", 0, 0, 0.3672], ["Ir", "4e", 0.5, 0.1608, 0.2937], ["In", "2b", 0.5, 0, 0.0264], ["In", "4e", 0.5, 0.1139, 0.6719]], "relaxed_in": "r²SCAN", "before_relaxation": {"source": "a calculated one from the Open Quantum Materials Database", "space_group": "Amm2", "cell": {"a": 3.199, "b": 13.058, "c": 7.509}, "sites": [["Zr", "4d", 0, 0.2098, 0], ["Ti", "2a", 0, 0, 0.3693], ["Ir", "4e", 0.5, 0.1601, 0.295], ["In", "2b", 0.5, 0, 0.0277], ["In", "4e", 0.5, 0.1141, 0.6721]]}}, "values": {"formation_energy_eV_per_atom": -0.672, "energy_above_hull_meV_per_atom": 22, "cohesive_energy_eV_per_atom": 5.36, "band_gap_eV": 0.0, "states_at_fermi_level_per_eV_per_atom": 0.28, "unenhanced_sommerfeld_coefficient_mJ_per_K2_per_mol_of_atoms": 0.66, "density_g_per_cm3": 10.29, "volume_Å3_per_atom": 19.35, "magnetic_order": "none", "formation_energy_with_spin_orbit_eV_per_atom": -0.67, "band_gap_with_spin_orbit_eV": 0.0, "states_at_fermi_level_with_spin_orbit_per_eV_per_atom": 0.28, "dimensions_of_bonding": 3, "is_polar": true, "nearest_neighbours_Å": {"Ti–Ir": 2.69, "Zr–Ir": 2.78, "Ir–In": 2.88}, "neighbours": {"Zr": "4 Ir (2 at 2.78 and 2 at 2.79 Å), 6 In (2 at 3.06, 2 at 3.17 and 2 at 3.18 Å) and 2 Zr at 3.20 Å", "Ti": "4 Ir at 2.69 Å, 6 In (2 at 3.00 and 4 at 3.15 Å) and 2 Ti at 3.20 Å", "Ir": "2 Ti at 2.69 Å, 4 Zr (2 at 2.78 and 2 at 2.79 Å), 3 In (1 at 2.88, 1 at 2.89 and 1 at 3.06 Å) and 2 Ir at 3.20 Å", "In1": "2 Ir at 2.89 Å, 2 Ti at 3.00 Å, 4 In (2 at 3.03 and 2 at 3.20 Å) and 4 Zr at 3.17 Å", "In2": "2 Ir at 2.88 and 3.06 Å, 4 In (1 at 2.96, 1 at 3.03 and 2 at 3.20 Å), 4 Zr (2 at 3.06 and 2 at 3.18 Å) and 2 Ti at 3.15 Å"}, "shortest_distances_of_other_pairs_Å": {"Zr–Ti": 3.87}, "lowest_mixture_of_other_formulas": [{"formula": "Zr3Ir2In3", "space_group": "P-62m", "share_of_atoms": 0.667, "formation_energy_eV_per_atom": -0.732, "structure_is_from": "OQMD"}, {"formula": "Ti3Ir2In3", "space_group": "P-62m", "share_of_atoms": 0.333, "formation_energy_eV_per_atom": -0.617, "structure_is_by_analogy": true}], "energy_above_that_mixture_meV_per_atom": 22}, "notes_on_the_results": {"notes": ["The formation energy is relative to ω-Zr (lower in r²SCAN than its usual form), ω-Ti (lower in r²SCAN than its usual form), fcc Ir and tetragonal In.", "No lower state came from starting with parallel or opposed spins."]}, "run_times": {"relaxation_and_ground_state": ["The learned potential PET-MAD, first guess at the structure, which DFT may not use (8 atoms): 12 s on 4 vCPUs (AMD EPYC).", "r²SCAN single point, 8 runs (8 atoms): from 14 s (192 k-points, light settings) to 32 s (600 k-points) on 4 vCPUs (AMD EPYC), summing to 2.9 min.", "r²SCAN single point, 4 runs (16 atoms, spin-polarised, light settings): from 17 s (96 k-points) to 40 s (168 k-points) on 16 vCPUs (AMD EPYC), summing to 1.8 min.", "r²SCAN relaxation, 2 runs (8 atoms): 15 s (240 k-points, 6 steps) and 15 s (600 k-points, 4 steps) on 16 vCPUs (AMD EPYC).", "r²SCAN single point with band energies (8 atoms, 288 k-points, bands at 250 k-points): 16 s on 16 vCPUs (AMD EPYC).", "r²SCAN single point with density of states (8 atoms, 144 k-points, 1,152-point k-mesh for the density of states): 14 s on 16 vCPUs (AMD EPYC).", "r²SCAN+SOC single point with density of states (8 atoms, 144 k-points, 1,152-point k-mesh for the density of states): 42 s on 16 vCPUs (AMD EPYC).", "Together these used 69 vCPU-minutes."]}}